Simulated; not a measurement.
{"material": "amorphous Al₆₆Ca₂₀Si₁₄ oxynitride with 17% N", "nominal_atomic_percent": {"Al": 28.03, "Ca": 8.49, "N": 9.78, "O": 47.75, "Si": 5.95}, "how_its_cells_were_made": "The learned potential PET-MAD-S 1.6 cooled 6 melts of about 100 atoms (starting temperature 3500 to 3900 K) at 77 to 87 K/ps, with its pressure corrected to DFT's, to 45% of their starting temperature, and then to 300 K in a few ps. VASP, in r²SCAN+rVV10 without spin, then relaxed each glass's atoms and volume at 0 K. Springs kept the hot anions from pairing. So fast a quench leaves more disorder than a real glass has, and the composition may really crystallise or unmix.", "cell": "Number 3 of 6. One cell's values scatter about the glass's.", "atoms_in_the_cell": {"Al": 27, "Ca": 8, "N": 9, "O": 47, "Si": 6}, "structure": {"method": "A learned potential's quench, last relaxed in r²SCAN+rVV10 by our DFT code.", "cubic_cell_side_angstrom": 10.484, "positions_angstrom": {"Al": [[2.77, 1.41, 7.31], [9.13, 7.28, 4.82], [6.75, 6.74, 6.38], [1.36, 6.16, 3.41], [7.02, 8.84, 9.48], [9.21, 9.16, 0.4], [1.68, 0.98, 2.13], [8.38, 1.46, 9.4], [7.11, 3.52, 6.82], [4.0, 7.63, 4.7], [0.43, 5.36, 10.31], [1.0, 3.7, 2.03], [5.28, 8.76, 7.41], [6.23, 5.89, 8.88], [8.17, 6.29, 0.7], [9.79, 4.39, 4.47], [1.44, 2.2, 4.79], [9.24, 2.08, 1.95], [0.54, 9.04, 2.9], [0.37, 6.52, 7.53], [4.55, 1.88, 1.65], [9.05, 1.64, 5.18], [2.25, 8.92, 7.58], [5.89, 1.17, 7.56], [4.3, 2.58, 5.06], [4.15, 7.59, 9.92], [6.75, 3.31, 10.25]], "Ca": [[10.06, 10.22, 7.44], [4.31, 4.93, 1.83], [4.27, 10.47, 10.03], [5.67, 9.01, 2.2], [1.27, 1.8, 9.8], [3.71, 4.24, 8.2], [10.4, 3.48, 7.36], [6.86, 2.74, 3.71]], "N": [[1.02, 4.04, 5.16], [8.53, 3.4, 5.52], [7.03, 2.43, 8.5], [9.52, 8.86, 3.92], [6.43, 5.14, 7.25], [0.42, 9.09, 0.97], [3.02, 1.27, 5.43], [1.65, 10.32, 3.52], [8.65, 1.17, 3.43]], "O": [[5.65, 10.16, 6.26], [8.45, 10.13, 9.53], [5.5, 0.52, 1.33], [3.77, 8.47, 8.37], [3.67, 4.1, 5.75], [6.47, 7.57, 8.23], [1.11, 3.81, 0.28], [7.43, 6.43, 4.66], [2.96, 1.33, 0.97], [4.29, 1.54, 8.15], [6.36, 4.67, 2.9], [5.03, 6.83, 3.4], [8.13, 9.69, 1.68], [10.32, 5.34, 8.68], [2.02, 5.71, 7.14], [4.08, 9.27, 3.95], [6.97, 9.71, 4.02], [5.86, 2.39, 5.96], [0.19, 1.4, 5.74], [1.65, 7.63, 2.54], [9.88, 1.68, 8.61], [4.62, 2.54, 3.31], [9.73, 5.73, 1.01], [8.12, 2.36, 0.53], [9.66, 6.52, 6.29], [5.11, 7.53, 6.08], [3.15, 8.53, 0.57], [7.15, 5.11, 10.21], [0.18, 1.39, 1.27], [2.64, 9.0, 5.86], [10.13, 6.06, 3.86], [8.32, 7.77, 10.2], [6.04, 10.07, 8.56], [2.11, 4.99, 2.43], [1.67, 6.64, 10.41], [7.71, 8.36, 6.17], [4.58, 5.92, 9.63], [7.26, 6.96, 2.07], [5.61, 8.4, 0.01], [2.6, 6.37, 4.72], [2.01, 2.85, 7.88], [9.82, 3.57, 2.8], [1.93, 0.08, 8.1], [8.12, 0.45, 6.17], [5.18, 3.2, 0.57], [0.73, 8.19, 7.89], [1.75, 2.46, 3.07]], "Si": [[8.43, 9.97, 3.24], [2.3, 5.0, 5.7], [6.56, 6.2, 3.29], [7.12, 9.76, 5.64], [2.86, 10.14, 4.65], [1.65, 7.95, 0.86]]}}, "density": {"method": "The volume that VASP's r²SCAN+rVV10 gave after the learned potential's quench.", "known_error": "It was 4% from the measured density (root mean square) in 45 oxide glasses and dense films.", "g_per_cm3": 3.02}, "thermal_conductivity": {"method": "Calculated by the harmonic theory of Allen and Feldman, in r²SCAN+rVV10 without spin, by our plane-wave PAW DFT code. That relaxed the cell's atoms again at its volume, to 0.003 eV/Å, and found its force constants by perturbation theory, at 500 eV and Γ. They were interpolated to 4×4×4 wavevectors, with the long-ranged forces of the Born charges. A mode's diffusivity sums its couplings to the others by the heat flux, and we gave that sum's delta function a Gaussian's standard deviation of 1.5 meV, which is four spacings of the lower half of the modes. The modes have Bose–Einstein statistics, and the structure is frozen at every temperature. Anharmonicity, the long free paths of sound waves, any electrons' heat and a film's interfaces are left out.", "known_error": "It usually reads low, and it failed its check on films. For about 55 bulk oxide glasses at room temperature, it gave a median 0.8 of the measured value, and 0.65 to 1.1 for eight in ten. About a quarter of those were measured as diffusivities, which we multiplied by our own heat capacities. For 19 oxide and nitride films the median was 0.8 too, but that range was 0.5 to 1.6, and it predicted the changes between one laboratory's films no better than assuming none. In–Zn and In–Ga–Zn oxides read 0.45 to 0.75, and no oxide of Hf or Zr could be checked. Other temperatures are nearly unchecked, and the cold values can be much lower still, as Si₃N₄'s was at 100 K.", "at_300_k_w_per_m_k": 1.23, "along_x_y_and_z_at_300_k_w_per_m_k": [1.14, 1.32, 1.22], "by_temperature_w_per_m_k": {"100 K": 0.522, "150 K": 0.792, "200 K": 0.987, "250 K": 1.13, "300 K": 1.23, "400 K": 1.36, "500 K": 1.43, "600 K": 1.48}}, "dielectric_response": {"method": "Perturbation theory in r²SCAN+rVV10 by our DFT code, on a shifted 2×2×2 mesh, with the ions' part from the harmonic modes at Γ. One soft mode can dominate that part in a cell.", "known_error": "These weren't themselves checked against measurements. In 356 oxide cells both constants were a median 2% above those of a method in VASP, whose static constant erred by about 25% against measured oxides. That one was 1.6 to 1.8 times too high for five of nine films with much La or Zr, and only 0.4 to 0.6 of the four highest measured constants, those of Nb₂O₅, SrTa₂O₆, LaLuO₃ and a bismuth borate.", "electronic_dielectric_constant": 3.03, "static_dielectric_constant": 10.9, "mean_born_charges_e": {"Al": 2.65, "Ca": 2.39, "N": -2.19, "O": -1.9, "Si": 3.02}}, "run_times": ["r²SCAN+rVV10 relaxation, perturbation theory with a field and Allen–Feldman sums in our DFT code (97 atoms): 334 s on 16 vCPUs (AMD EPYC)."]}